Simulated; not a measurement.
{"formula": "LaZn2GaGe", "space_group": "P4/nmm", "property": "orbital make-up of the electronic states", "method": {"name": "r²SCAN, with Löwdin's projections of the states", "program": "our DFT code", "known_error": "In our tests on 61 crystals, our DFT code and VASP agreed within 0.05 eV on a centre and 1 point on a share nine times in ten, but another choice of orbitals often changes a share by 10 to 60% of itself, and typically moves a centre by 0.1 eV, or by 0.3 for an early metal's d and 0.7 for a metal's p."}, "notes": ["Our DFT code projects the states on free atoms' orbitals, made orthogonal by Löwdin's method, and our own script averages over energy, so counts and shares are approximate.", "A shell's centre is the mean energy of the middle 80% of its filled states, over all its element's atoms, and its marks are the means around their 10% and 90% points. Its count includes its share of the bonds, so a formally empty shell has one too.", "In our tests against measurement (in arXiv:1505.05245 and arXiv:2007.11150), r²SCAN put the d states of Zn and Cd 1.6 to 3.2 eV too high.", "Energies are from the Fermi level, and states are counted down to −12 eV, or −17 for La 5d, Zn 3d, Ga 4s, Ga 4p, Ge 4s and Ge 4p. A shell may have gaps between its marks, so its centre is a mean and needn't be a level. Weight in a distant band can pull a mark far out, and the centre too.", "Densities of states are of both spins, and are converged to about 5%, except beside narrow peaks and in dips. Those at the Fermi level are averaged over about 0.1 eV, so beside a steep edge they take in its tail.", "The rest of the states lies in shells that aren't named, such as most elements' outer s, or in no orbital, as between the atoms. Most metals' empty p shells aren't projected on, so their neighbours' counts and shares take in part of that weight.", "The d shell of La is wide enough to take in part of the neighbours' states, so its weight in the filled states and at the Fermi level can be too high.", "The f shell of La is empty in the free atom, so its count is mixed in from other states, and its weight in the filled states and at the Fermi level depends much on the projection."], "values": {"filled_shells": {"La 5d": {"electrons_per_atom": 2.4, "centre_eV": -2.92, "lower_mark_eV": -8.1, "upper_mark_eV": -0.7}, "La 4f": {"electrons_per_atom": 0.2, "centre_eV": -1.81, "lower_mark_eV": -5.5, "upper_mark_eV": -0.3}, "Zn 3d": {"electrons_per_atom": 9.9, "centre_eV": -8.03, "lower_mark_eV": -8.3, "upper_mark_eV": -7.7}, "Ga 4s": {"electrons_per_atom": 1.3, "centre_eV": -6.61, "lower_mark_eV": -9.6, "upper_mark_eV": -2.4}, "Ga 4p": {"electrons_per_atom": 2.6, "centre_eV": -3.23, "lower_mark_eV": -7.9, "upper_mark_eV": -0.9}, "Ge 4s": {"electrons_per_atom": 1.5, "centre_eV": -9.24, "lower_mark_eV": -10.7, "upper_mark_eV": -4.4}, "Ge 4p": {"electrons_per_atom": 3.6, "centre_eV": -3.25, "lower_mark_eV": -6.5, "upper_mark_eV": -1.2}}, "states_at_the_fermi_level_per_eV_per_atom": 0.16, "mean_states_per_eV_per_atom_in_ranges_from_the_fermi_level": {"−1.5 to 0 eV": 0.28, "−0.3 to 0 eV": 0.18, "0 to 0.3 eV": 0.16, "0 to 1.5 eV": 0.51}, "shares_at_the_fermi_level_percent": {"La 5d": 33, "Ga 4p": 19, "Ge 4p": 12, "La 4f": 9, "Ga 4s": 6, "Zn 3d": 2, "Ge 4s": 1, "the rest": 18}, "states_at_the_fermi_level_per_eV_per_atom_of_its_element": {"La 5d": 0.26, "La 4f": 0.072, "Zn 3d": 0.006, "Ga 4s": 0.047, "Ga 4p": 0.16, "Ge 4s": 0.008, "Ge 4p": 0.095}}, "structure": {"origin_choice": 2, "cell": {"a": 4.31, "c": 10.492}, "sites": [["La", "2c", 0.25, 0.25, 0.2523], ["Zn", "2a", 0.75, 0.25, 0], ["Zn", "2c", 0.25, 0.25, 0.6289], ["Ga", "2b", 0.75, 0.25, 0.5], ["Ge", "2c", 0.25, 0.25, 0.8641]], "relaxed_in": "r²SCAN", "starting_structure": "a guess, made by putting other elements into another crystal's structure, and relaxing or resizing it with learned potentials"}, "ground_state": {"method": "r²SCAN", "program": "our DFT code", "energy_above_hull_meV_per_atom": 0, "magnetic_order": "none"}, "notes_on_the_results": {"notes": ["Within 1.5 eV of the Fermi level the density of states, per eV and atom and averaged over about 0.1 eV, is highest (1.26) at the upper end of that range. Within 1.5 eV of the Fermi level it is lowest (0.13) at +0.05 eV."]}, "run_times": {"this_property": ["Our DFT code, r²SCAN single point with density of states (10 atoms, 256 k-points, 1,575-point k-mesh for the density of states): 19 s on 16 vCPUs (AMD EPYC)."]}}